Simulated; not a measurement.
{"material": "CaAl₂ on Si(111)", "family": "metallic compounds on silicon and germanium", "design": {"semiconductor": "Si", "face": "(111)", "contact": "CaAl2"}, "name": "CaAl₂ on Si(111)", "semiconductor": "Si", "semiconductor_face": "(111)", "contact": "CaAl2", "contact_structure": "relaxed from COD 1010450", "contact_space_group": "Fd-3m", "spin": "none, so any magnetic order is left out", "terminating_element": null, "segregated_element": null, "method": "Periodic cells of alternating semiconductor and contact, each with two interfaces and its own orientation of the contact, which takes the strain. The learned potential PET-MAD chose each cell's endings and arrangement. Our DFT code then relaxed all but the semiconductor's middle in r²SCAN (PAW, 480 eV). A barrier joins r²SCAN's Fermi level to the bulk's HSE06 band edges through the electrostatic potential in that middle, with spin–orbit coupling in the valence edge. It and the interface energy are means of the cell's two interfaces. The interface energy is against the bulk semiconductor and the strained contact, whose strain energy is the learned potential's, at the chemical potentials given, and against the pure element for any added atoms. A relaxation has settled once its forces are under 0.12 eV/Å and the next step promises under 0.03 eV, or once they are under 0.35 eV/Å and two steps have gained under 0.03 eV.", "check_against_measurements": {"summary": "This method failed its comparison with measurements on such contacts. Against published barriers of 12 compound contacts on Si and Ge, half of them sputtered nitrides and most with one reading, it was 0.30 eV off (root mean square). The difference between two contacts was 0.36 eV off, which is worse than the 0.26 eV of predicting none, and had the right sign in only 7 of 18 pairs that differ by 0.2 eV or more. Three of the nitrides, including the worst miss, had an amorphous layer at the interface, which the calculation lacks, but it fails without them too. SiGe and interface energies are unchecked. So these values are this method's, and aren't known to be a real contact's.", "properties": {}}, "notes": ["every interface is clean and at 0 K; the search lets the outer 3 to 4 Å of each crystal mix, which for a reactive metal can take up most or all of the contact, as that may be only 11 Å thick", "the search is short and can miss the lowest arrangement, and the barriers have no image lowering or band bending", "the k-mesh is shifted to leave out the zone's centre, so states at a band's very edge aren't sampled; a negative barrier means that the Fermi level lies in the band, and its size is rough", "VASP supplied the band edges' small steps from the k-mesh to the true extrema, and the spin–orbit shift"], "electron_barrier_eV": 0.43, "hole_barrier_eV": 0.69, "hse06_band_gap_eV": 1.12, "interface_energy_J_per_m2": 0.48, "values_are": "means over the cells", "cells_without_a_result": 0, "barrier_standard_error_eV": 0.08, "barrier_standard_error_is": "from the 0.14 eV by which such a contact's cells usually scatter", "chemical_potentials_against_the_elements_eV": {"Si": 0.0, "Ca": -0.55, "Al": -0.27}, "cells": [{"contact_face": "(111)", "contact_strains_percent": [2.2, 2.2], "area_angstrom2": 115.3, "formula": "Al50Ca30Si145", "electron_barrier_eV": 0.39, "hole_barrier_eV": 0.73, "interface_energy_J_per_m2": 0.5, "k_mesh": [4, 4, 1], "largest_force_eV_per_angstrom": 0.034, "relaxation_settled": true, "thickest_mixed_layer_angstrom": 0.6, "contact_atoms": 80, "contact_atoms_over_3.6_angstrom_from_the_semiconductors": 57, "structure_from_the_learned_potential": {"lattice_angstrom": [[11.539, 0.0, 0.0], [-5.77, 9.993, 0.0], [1.983, -3.39, 41.132]], "species": ["Al", "Al", "Al", "Al", "Al", "Al", "Al", "Al", "Al", "Al", "Al", "Al", "Ca", "Ca", "Ca", "Si", "Al", "Al", "Al", "Ca", "Ca", "Ca", "Ca", "Si", "Si", "Si", "Si", "Si", "Si", "Si", "Si", "Si", "Si", "Si", "Si", "Si", "Si", "Si", "Si", "Si", "Si", "Si", "Si", "Si", "Si", "Si", "Si", "Si", "Si", "Si", "Si", "Si", "Si", "Si", "Si", "Si", "Si", "Si", "Si", "Si", "Si", "Si", "Si", "Si", "Si", "Si", "Si", "Si", "Si", "Si", "Si", "Si", "Si", "Si", "Si", "Si", "Si", "Si", "Si", "Si", "Si", "Si", "Si", "Si", "Si", "Si", "Si", "Si", "Si", "Si", "Si", "Si", "Si", "Si", "Si", "Si", "Si", "Si", "Si", "Si", "Si", "Si", "Si", "Si", "Si", "Si", "Si", "Si", "Si", "Si", "Si", "Si", "Si", "Si", "Si", "Si", "Si", "Si", "Si", "Si", "Si", "Si", "Si", "Si", "Si", "Si", "Si", "Si", "Si", "Si", "Si", "Si", "Si", "Si", "Si", "Si", "Si", "Si", "Si", "Si", "Si", "Si", "Si", "Si", "Si", "Si", "Si", "Si", "Si", "Si", "Si", "Si", "Si", "Si", "Si", "Si", "Si", "Si", "Si", "Si", "Si", "Si", "Si", "Si", "Si", "Si", "Si", "Ca", "Ca", "Ca", "Ca", "Ca", "Ca", "Ca", "Al", "Al", "Al", "Al", "Al", "Al", "Al", "Al", "Al", "Al", "Al", "Al", "Al", "Al", "Al", "Ca", "Ca", "Ca", "Ca", "Al", "Al", "Al", "Al", "Ca", "Ca", "Ca", "Ca", "Al", "Al", "Al", "Al", "Al", "Al", "Al", "Al", "Al", "Al", "Al", "Al", "Ca", "Ca", "Ca", "Ca", "Al", "Al", "Al", "Al", "Ca", "Ca", "Ca", "Ca"], "cartesian_positions_angstrom": [[10.056, 0.872, -16.165], [1.337, 0.876, -16.112], [5.69, 8.415, -16.11], [7.226, 0.854, -16.036], [8.656, 3.329, -16.035], [2.724, 3.371, -16.011], [4.223, 5.968, -16.01], [7.173, 5.925, -16.018], [4.237, 0.833, -16.019], [-0.041, 8.397, -15.939], [-1.515, 5.85, -15.938], [1.352, 5.895, -15.915], [-2.838, 8.313, -14.208], [-0.115, 3.473, -14.148], [2.714, 8.375, -14.15], [8.642, 1.684, -13.955], [2.744, 1.653, -13.905], [5.72, 6.814, -13.897], [-0.041, 6.694, -13.476], [11.428, 0.078, -13.444], [7.829, 4.542, -13.313], [5.762, 0.953, -13.313], [3.652, 4.568, -13.303], [7.842, 2.144, -11.526], [-3.904, 8.924, -11.486], [3.752, 2.18, -11.485], [5.767, 5.67, -11.481], [0.001, 8.712, -11.478], [-1.768, 5.648, -11.476], [3.901, 8.87, -11.443], [0.046, 2.196, -11.441], [1.77, 5.65, -11.44], [5.799, 3.324, -10.801], [-1.932, 9.936, -10.655], [-3.791, 6.712, -10.652], [1.938, 9.921, -10.654], [-1.846, 3.37, -10.651], [1.891, 3.382, -10.609], [3.794, 6.68, -10.606], [5.769, 10.003, -10.492], [-0.006, 6.674, -10.349], [5.784, 3.328, -8.356], [-1.903, 9.994, -8.278], [7.706, 6.652, -8.276], [1.912, 9.997, -8.277], [9.611, 3.346, -8.276], [1.944, 3.351, -8.248], [3.845, 6.642, -8.246], [5.776, 9.995, -8.178], [0.001, 6.666, -8.06], [7.689, 4.438, -7.486], [5.774, 1.121, -7.487], [3.875, 4.429, -7.475], [9.604, 1.122, -7.474], [1.948, 1.121, -7.47], [5.776, 7.753, -7.469], [-1.947, 7.791, -7.443], [1.953, 7.791, -7.443], [0.003, 4.413, -7.443], [7.693, 4.442, -5.104], [5.77, 7.773, -5.104], [9.616, 1.11, -5.104], [0.0, 4.442, -5.104], [-1.923, 7.773, -5.104], [1.923, 1.11, -5.104], [3.846, 4.442, -5.104], [1.923, 7.773, -5.104], [5.77, 1.11, -5.104], [-1.923, 5.552, -4.318], [-3.846, 8.883, -4.318], [0.0, 2.221, -4.318], [1.923, 5.552, -4.318], [0.0, 8.883, -4.318], [3.846, 2.221, -4.318], [5.77, 5.552, -4.318], [3.846, 8.883, -4.318], [7.693, 2.221, -4.318], [-1.923, 5.552, -1.963], [-3.846, 8.883, -1.963], [0.0, 2.221, -1.963], [1.923, 5.552, -1.963], [0.0, 8.883, -1.963], [3.846, 2.221, -1.963], [5.77, 5.552, -1.963], [3.846, 8.883, -1.963], [7.693, 2.221, -1.963], [0.0, 6.662, -1.178], [-1.923, 9.993, -1.178], [1.923, 3.331, -1.178], [3.846, 6.662, -1.178], [1.923, 9.993, -1.178], [5.77, 3.331, -1.178], [-3.846, 6.662, -1.178], [0.0, 0.0, -1.178], [-1.923, 3.331, -1.178], [0.0, 6.662, 1.178], [-1.923, 9.993, 1.178], [1.923, 3.331, 1.178], [3.846, 6.662, 1.178], [1.923, 9.993, 1.178], [5.77, 3.331, 1.178], [-3.846, 6.662, 1.178], [5.77, 9.993, 1.178], [-1.923, 3.331, 1.178], [1.923, 7.773, 1.963], [5.77, 1.11, 1.963], [3.846, 4.442, 1.963], [5.77, 7.773, 1.963], [9.616, 1.11, 1.963], [7.693, 4.442, 1.963], [-1.923, 7.773, 1.963], [1.923, 1.11, 1.963], [0.0, 4.442, 1.963], [1.923, 7.773, 4.318], [5.77, 1.11, 4.318], [3.846, 4.442, 4.318], [5.77, 7.773, 4.318], [9.616, 1.11, 4.318], [7.693, 4.442, 4.318], [-1.923, 7.773, 4.318], [1.923, 1.11, 4.318], [0.0, 4.442, 4.318], [3.846, 8.883, 5.104], [7.693, 2.221, 5.104], [5.77, 5.552, 5.104], [-3.846, 8.883, 5.104], [0.0, 2.221, 5.104], [-1.923, 5.552, 5.104], [0.0, 8.883, 5.104], [3.846, 2.221, 5.104], [1.923, 5.552, 5.104], [-0.01, 2.215, 7.452], [3.846, 2.215, 7.451], [1.917, 5.555, 7.451], [7.687, 2.235, 7.462], [-0.021, 8.871, 7.462], [3.857, 8.87, 7.462], [-3.852, 8.865, 7.476], [-1.94, 5.555, 7.476], [5.776, 5.557, 7.476], [1.918, 9.99, 8.174], [1.918, 3.329, 8.19], [5.755, 3.339, 8.244], [-1.943, 9.992, 8.246], [-5.762, 9.992, 8.246], [-1.922, 3.338, 8.245], [3.845, 6.646, 8.246], [-0.011, 6.648, 8.245], [-3.852, 6.658, 8.34], [1.909, 9.99, 10.494], [1.91, 3.332, 10.526], [5.691, 3.311, 10.607], [3.818, 0.065, 10.609], [-1.872, 3.309, 10.607], [3.784, 6.614, 10.608], [0.003, 0.065, 10.609], [0.035, 6.616, 10.607], [7.68, 6.659, 10.775], [1.909, 7.807, 11.438], [9.568, 1.087, 11.439], [5.789, 1.089, 11.439], [5.639, 7.838, 11.443], [7.679, 4.301, 11.443], [-1.82, 7.838, 11.444], [1.91, 1.213, 11.514], [3.744, 4.388, 11.516], [0.074, 4.388, 11.511], [5.679, 5.506, 13.284], [-3.862, 8.972, 13.285], [-1.858, 5.501, 13.289], [1.91, 9.989, 13.447], [-0.48, 1.954, 13.868], [4.304, 1.947, 13.878], [1.909, 6.098, 13.885], [-0.864, 8.389, 13.894], [4.683, 8.391, 13.896], [7.681, 3.197, 13.894], [6.18, 9.247, 15.988], [6.188, 4.068, 15.986], [-2.362, 9.247, 15.987], [4.69, 6.661, 15.989], [9.165, 4.067, 15.99], [-0.871, 6.663, 15.992], [1.91, 1.682, 16.076], [3.333, 4.148, 16.078], [0.481, 4.153, 16.081], [0.49, 9.169, 16.111], [3.323, 9.171, 16.112], [7.678, 1.633, 16.112], [4.782, 1.668, 17.704], [1.909, 6.643, 17.703], [10.578, 1.669, 17.701], [7.682, 6.657, 17.378], [-0.979, 4.996, 18.264], [-3.86, 9.988, 18.256], [4.798, 4.995, 18.255], [1.908, 9.992, 18.378], [1.912, 3.326, 18.928], [-0.986, 8.317, 18.855], [7.679, 3.339, 18.856], [4.808, 8.316, 18.85], [0.466, 5.828, 20.571], [3.353, 0.831, 20.572], [6.241, 5.828, 20.485], [9.114, 0.827, 20.619], [-2.43, 5.834, 20.496], [0.466, 0.83, 20.564], [3.352, 5.827, 20.564], [6.238, 0.828, 20.628], [-0.978, 3.326, 20.571], [-3.86, 8.318, 20.487], [4.794, 3.324, 20.573], [1.908, 8.33, 20.621], [1.914, 3.325, 22.312], [-0.961, 8.331, 22.265], [7.68, 3.311, 22.265], [4.782, 8.331, 22.247], [7.684, 6.658, 22.74], [10.563, 1.674, 22.862], [1.901, 6.656, 22.862], [4.8, 1.661, 22.895], [-0.959, 4.982, 23.402], [-3.858, 10.002, 23.402], [4.787, 4.986, 23.401], [1.906, 9.991, 23.694]]}, "structure_relaxed_in_r2scan": {"lattice_angstrom": [[11.539, 0.0, 0.0], [-5.77, 9.993, 0.0], [1.993, -3.394, 41.174]], "species": ["Al", "Al", "Al", "Al", "Al", "Al", "Al", "Al", "Al", "Al", "Al", "Al", "Ca", "Ca", "Ca", "Si", "Al", "Al", "Al", "Ca", "Ca", "Ca", "Ca", "Si", "Si", "Si", "Si", "Si", "Si", "Si", "Si", "Si", "Si", "Si", "Si", "Si", "Si", "Si", "Si", "Si", "Si", "Si", "Si", "Si", "Si", "Si", "Si", "Si", "Si", "Si", "Si", "Si", "Si", "Si", "Si", "Si", "Si", "Si", "Si", "Si", "Si", "Si", "Si", "Si", "Si", "Si", "Si", "Si", "Si", "Si", "Si", "Si", "Si", "Si", "Si", "Si", "Si", "Si", "Si", "Si", "Si", "Si", "Si", "Si", "Si", "Si", "Si", "Si", "Si", "Si", "Si", "Si", "Si", "Si", "Si", "Si", "Si", "Si", "Si", "Si", "Si", "Si", "Si", "Si", "Si", "Si", "Si", "Si", "Si", "Si", "Si", "Si", "Si", "Si", "Si", "Si", "Si", "Si", "Si", "Si", "Si", "Si", "Si", "Si", "Si", "Si", "Si", "Si", "Si", "Si", "Si", "Si", "Si", "Si", "Si", "Si", "Si", "Si", "Si", "Si", "Si", "Si", "Si", "Si", "Si", "Si", "Si", "Si", "Si", "Si", "Si", "Si", "Si", "Si", "Si", "Si", "Si", "Si", "Si", "Si", "Si", "Si", "Si", "Si", "Si", "Si", "Si", "Ca", "Ca", "Ca", "Ca", "Ca", "Ca", "Ca", "Al", "Al", "Al", "Al", "Al", "Al", "Al", "Al", "Al", "Al", "Al", "Al", "Al", "Al", "Al", "Ca", "Ca", "Ca", "Ca", "Al", "Al", "Al", "Al", "Ca", "Ca", "Ca", "Ca", "Al", "Al", "Al", "Al", "Al", "Al", "Al", "Al", "Al", "Al", "Al", "Al", "Ca", "Ca", "Ca", "Ca", "Al", "Al", "Al", "Al", "Ca", "Ca", "Ca", "Ca"], "cartesian_positions_angstrom": [[10.053, 0.871, -16.21], [1.322, 0.873, -16.145], [5.685, 8.43, -16.145], [7.218, 0.838, -16.042], [8.664, 3.341, -16.042], [2.712, 3.361, -16.04], [4.225, 5.981, -16.04], [7.175, 5.93, -16.025], [4.232, 0.833, -16.026], [-0.031, 8.417, -15.944], [-1.524, 5.83, -15.944], [1.361, 5.888, -15.947], [-2.899, 8.347, -14.244], [-0.129, 3.438, -14.182], [2.736, 8.402, -14.184], [8.652, 1.677, -13.954], [2.732, 1.647, -13.914], [5.719, 6.82, -13.914], [-0.084, 6.721, -13.611], [11.409, 0.086, -13.454], [7.852, 4.564, -13.31], [5.751, 0.924, -13.31], [3.63, 4.577, -13.306], [7.836, 2.146, -11.527], [-3.89, 8.916, -11.472], [3.761, 2.187, -11.464], [5.763, 5.654, -11.464], [0.004, 8.728, -11.444], [-1.78, 5.637, -11.444], [3.888, 8.853, -11.432], [0.054, 2.213, -11.432], [1.793, 5.634, -11.41], [5.799, 3.322, -10.78], [-1.933, 9.944, -10.643], [-3.802, 6.707, -10.642], [1.944, 9.926, -10.641], [-1.849, 3.358, -10.64], [1.9, 3.373, -10.583], [3.805, 6.674, -10.583], [5.767, 10.003, -10.513], [0.0, 6.67, -10.382], [5.786, 3.326, -8.345], [-1.904, 9.998, -8.273], [7.702, 6.649, -8.273], [1.914, 10.0, -8.272], [9.61, 3.342, -8.272], [1.948, 3.343, -8.236], [3.852, 6.641, -8.236], [5.773, 9.996, -8.193], [0.001, 6.666, -8.087], [7.688, 4.437, -7.479], [5.774, 1.122, -7.48], [3.876, 4.428, -7.467], [9.606, 1.12, -7.47], [1.942, 1.115, -7.464], [5.778, 7.761, -7.465], [-1.946, 7.79, -7.444], [1.95, 7.788, -7.444], [0.003, 4.417, -7.444], [7.693, 4.442, -5.104], [5.77, 7.773, -5.104], [9.616, 1.11, -5.104], [0.0, 4.442, -5.104], [-1.923, 7.773, -5.104], [1.923, 1.11, -5.104], [3.846, 4.442, -5.104], [1.923, 7.773, -5.104], [5.77, 1.11, -5.104], [-1.923, 5.552, -4.318], [-3.846, 8.883, -4.318], [0.0, 2.221, -4.318], [1.923, 5.552, -4.318], [0.0, 8.883, -4.318], [3.846, 2.221, -4.318], [5.77, 5.552, -4.318], [3.846, 8.883, -4.318], [7.693, 2.221, -4.318], [-1.923, 5.552, -1.963], [-3.846, 8.883, -1.963], [0.0, 2.221, -1.963], [1.923, 5.552, -1.963], [0.0, 8.883, -1.963], [3.846, 2.221, -1.963], [5.77, 5.552, -1.963], [3.846, 8.883, -1.963], [7.693, 2.221, -1.963], [0.0, 6.662, -1.178], [-1.923, 9.993, -1.178], [1.923, 3.331, -1.178], [3.846, 6.662, -1.178], [1.923, 9.993, -1.178], [5.77, 3.331, -1.178], [-3.846, 6.662, -1.178], [0.0, 0.0, -1.178], [-1.923, 3.331, -1.178], [0.0, 6.662, 1.178], [-1.923, 9.993, 1.178], [1.923, 3.331, 1.178], [3.846, 6.662, 1.178], [1.923, 9.993, 1.178], [5.77, 3.331, 1.178], [-3.846, 6.662, 1.178], [5.77, 9.993, 1.178], [-1.923, 3.331, 1.178], [1.923, 7.773, 1.963], [5.77, 1.11, 1.963], [3.846, 4.442, 1.963], [5.77, 7.773, 1.963], [9.616, 1.11, 1.963], [7.693, 4.442, 1.963], [-1.923, 7.773, 1.963], [1.923, 1.11, 1.963], [0.0, 4.442, 1.963], [1.923, 7.773, 4.318], [5.77, 1.11, 4.318], [3.846, 4.442, 4.318], [5.77, 7.773, 4.318], [9.616, 1.11, 4.318], [7.693, 4.442, 4.318], [-1.923, 7.773, 4.318], [1.923, 1.11, 4.318], [0.0, 4.442, 4.318], [3.846, 8.883, 5.104], [7.693, 2.221, 5.104], [5.77, 5.552, 5.104], [-3.846, 8.883, 5.104], [0.0, 2.221, 5.104], [-1.923, 5.552, 5.104], [0.0, 8.883, 5.104], [3.846, 2.221, 5.104], [1.923, 5.552, 5.104], [-0.006, 2.217, 7.452], [3.849, 2.216, 7.453], [1.921, 5.555, 7.453], [7.69, 2.235, 7.46], [-0.016, 8.873, 7.46], [3.858, 8.873, 7.46], [-3.849, 8.867, 7.47], [-1.936, 5.556, 7.47], [5.779, 5.557, 7.47], [1.92, 9.991, 8.177], [1.92, 3.329, 8.202], [5.762, 3.341, 8.244], [-1.939, 9.99, 8.245], [-5.76, 9.991, 8.244], [-1.921, 3.34, 8.244], [3.85, 6.65, 8.244], [-0.01, 6.65, 8.244], [-3.848, 6.659, 8.328], [1.916, 9.992, 10.498], [1.919, 3.328, 10.536], [5.706, 3.315, 10.599], [3.824, 0.055, 10.6], [-1.87, 3.313, 10.598], [3.794, 6.619, 10.598], [0.007, 0.058, 10.598], [0.037, 6.616, 10.599], [7.686, 6.66, 10.758], [1.915, 7.799, 11.414], [9.584, 1.096, 11.413], [5.785, 1.096, 11.41], [5.649, 7.836, 11.435], [7.688, 4.308, 11.436], [-1.815, 7.834, 11.437], [1.915, 1.207, 11.502], [3.754, 4.392, 11.502], [0.081, 4.389, 11.502], [5.67, 5.503, 13.267], [-3.861, 8.984, 13.267], [-1.836, 5.493, 13.279], [1.912, 9.993, 13.452], [-0.511, 1.932, 13.882], [4.327, 1.935, 13.87], [1.912, 6.136, 13.889], [-0.863, 8.385, 13.916], [4.692, 8.387, 13.924], [7.686, 3.204, 13.916], [6.192, 9.27, 16.01], [6.157, 4.055, 15.987], [-2.365, 9.28, 15.987], [4.676, 6.644, 16.01], [9.182, 4.072, 16.009], [-0.868, 6.653, 16.009], [1.901, 1.694, 16.08], [3.321, 4.154, 16.08], [0.5, 4.143, 16.095], [0.5, 9.18, 16.138], [3.313, 9.179, 16.145], [7.677, 1.625, 16.139], [4.761, 1.683, 17.706], [1.899, 6.627, 17.708], [10.588, 1.689, 17.707], [7.68, 6.66, 17.427], [-0.963, 4.987, 18.272], [-3.873, 10.005, 18.267], [4.776, 5.0, 18.268], [1.917, 9.987, 18.385], [1.918, 3.324, 18.946], [-0.969, 8.325, 18.848], [7.683, 3.324, 18.848], [4.806, 8.319, 18.845], [0.465, 5.824, 20.603], [3.359, 0.833, 20.569], [6.24, 5.824, 20.486], [9.117, 0.827, 20.653], [-2.427, 5.832, 20.485], [0.468, 0.819, 20.575], [3.362, 5.832, 20.576], [6.247, 0.825, 20.661], [-0.974, 3.332, 20.603], [-3.856, 8.324, 20.486], [4.795, 3.322, 20.569], [1.91, 8.331, 20.653], [1.914, 3.326, 22.357], [-0.983, 8.323, 22.294], [7.677, 3.336, 22.294], [4.78, 8.334, 22.281], [7.675, 6.662, 22.759], [10.572, 1.677, 22.874], [1.902, 6.645, 22.875], [4.795, 1.663, 22.908], [-0.947, 4.977, 23.426], [-3.855, 9.994, 23.422], [4.794, 4.988, 23.421], [1.915, 9.987, 23.68]]}}, {"contact_face": "(111)", "contact_strains_percent": [4.1, 4.1], "area_angstrom2": 89.7, "formula": "Al37Ca25Si112", "electron_barrier_eV": 0.44, "hole_barrier_eV": 0.68, "interface_energy_J_per_m2": 0.47, "k_mesh": [4, 4, 1], "largest_force_eV_per_angstrom": 0.045, "relaxation_settled": true, "thickest_mixed_layer_angstrom": 0.0, "contact_atoms": 62, "contact_atoms_over_3.6_angstrom_from_the_semiconductors": 45, "structure_from_the_learned_potential": {"lattice_angstrom": [[-1.923, 9.993, 0.0], [-7.693, -6.662, 0.0], [-3.517, 0.26, 41.289]], "species": ["Al", "Al", "Al", "Al", "Al", "Al", "Al", "Al", "Al", "Ca", "Ca", "Al", "Ca", "Al", "Ca", "Ca", "Ca", "Si", "Si", "Si", "Si", "Si", "Si", "Si", "Si", "Si", "Si", "Si", "Si", "Si", "Si", "Si", "Si", "Si", "Si", "Si", "Si", "Si", "Si", "Si", "Si", "Si", "Si", "Si", "Si", "Si", "Si", "Si", "Si", "Si", "Si", "Si", "Si", "Si", "Si", "Si", "Si", "Si", "Si", "Si", "Si", "Si", "Si", "Si", "Si", "Si", "Si", "Si", "Si", "Si", "Si", "Si", "Si", "Si", "Si", "Si", "Si", "Si", "Si", "Si", "Si", "Si", "Si", "Si", "Si", "Si", "Si", "Si", "Si", "Si", "Si", "Si", "Si", "Si", "Si", "Si", "Si", "Si", "Si", "Si", "Si", "Si", "Si", "Si", "Si", "Si", "Si", "Si", "Si", "Si", "Si", "Si", "Si", "Si", "Si", "Si", "Si", "Si", "Si", "Si", "Si", "Si", "Si", "Si", "Si", "Si", "Si", "Si", "Si", "Ca", "Ca", "Ca", "Ca", "Al", "Al", "Ca", "Ca", "Ca", "Al", "Al", "Al", "Al", "Al", "Al", "Al", "Al", "Al", "Ca", "Ca", "Ca", "Al", "Al", "Al", "Ca", "Ca", "Ca", "Al", "Al", "Al", "Al", "Al", "Al", "Al", "Al", "Al", "Ca", "Ca", "Ca", "Al", "Al", "Al", "Ca", "Ca", "Ca"], "cartesian_positions_angstrom": [[-6.471, 1.007, -16.241], [-7.353, -1.617, -16.254], [-9.19, 0.462, -16.243], [-5.538, -3.769, -15.968], [-8.378, -4.369, -15.988], [-1.455, -0.606, -15.993], [-4.285, 6.633, -15.97], [-5.512, 3.679, -15.966], [-3.582, 1.521, -15.994], [-8.41, 3.931, -14.0], [-3.944, -1.372, -14.052], [-5.747, 5.518, -14.032], [-3.011, 4.036, -14.037], [-1.922, 1.051, -13.786], [-7.387, -2.491, -13.348], [-2.31, 7.641, -13.358], [-5.666, 1.503, -13.352], [-5.761, 5.553, -11.513], [-7.757, 2.232, -11.478], [-5.712, -1.056, -11.479], [-2.01, -1.021, -11.443], [-1.893, 5.481, -11.477], [-7.705, -4.558, -11.429], [-3.724, 2.27, -11.432], [-3.836, 6.662, -10.657], [-5.756, -3.327, -10.648], [-7.685, -0.002, -10.64], [-5.768, 3.335, -10.648], [-1.956, 9.939, -10.54], [-3.867, 0.07, -10.543], [-1.844, 3.325, -10.536], [-3.842, 6.664, -8.281], [-5.76, -3.328, -8.275], [-7.687, 0.001, -8.264], [-5.768, 3.335, -8.276], [-1.921, 9.976, -8.202], [-3.854, 0.015, -8.204], [-1.9, 3.338, -8.198], [-3.839, -2.222, -7.47], [-3.845, 4.446, -7.472], [-1.92, 7.752, -7.463], [-7.685, 4.445, -7.47], [-7.668, -2.211, -7.461], [-5.781, 1.124, -7.462], [-1.918, 1.11, -7.448], [-7.693, -2.221, -5.104], [-1.923, 7.773, -5.104], [-5.77, 1.11, -5.104], [-7.693, 4.442, -5.104], [-1.923, 1.11, -5.104], [-3.846, 4.442, -5.104], [-3.846, -2.221, -5.104], [-5.77, -1.11, -4.318], [-7.693, 2.221, -4.318], [-3.846, 2.221, -4.318], [-5.77, 5.552, -4.318], [-7.693, -4.442, -4.318], [-1.923, 5.552, -4.318], [-1.923, -1.11, -4.318], [-5.77, -1.11, -1.963], [-7.693, 2.221, -1.963], [-3.846, 2.221, -1.963], [-5.77, 5.552, -1.963], [-7.693, -4.442, -1.963], [-1.923, 5.552, -1.963], [-1.923, -1.11, -1.963], [-3.846, 0.0, -1.178], [-5.77, 3.331, -1.178], [-1.923, 3.331, -1.178], [-3.846, 6.662, -1.178], [-5.77, -3.331, -1.178], [-7.693, 0.0, -1.178], [-1.923, 9.993, -1.178], [-3.846, 0.0, 1.178], [-5.77, 3.331, 1.178], [-1.923, 3.331, 1.178], [-3.846, 6.662, 1.178], [-5.77, -3.331, 1.178], [-7.693, 0.0, 1.178], [-1.923, 9.993, 1.178], [-1.923, 1.11, 1.963], [-3.846, 4.442, 1.963], [-7.693, -2.221, 1.963], [-1.923, 7.773, 1.963], [-3.846, -2.221, 1.963], [-5.77, 1.11, 1.963], [-7.693, 4.442, 1.963], [-1.923, 1.11, 4.318], [-3.846, 4.442, 4.318], [-7.693, -2.221, 4.318], [-1.923, 7.773, 4.318], [-3.846, -2.221, 4.318], [-5.77, 1.11, 4.318], [-7.693, 4.442, 4.318], [-7.693, -4.442, 5.104], [-1.923, 5.552, 5.104], [-5.77, -1.11, 5.104], [-7.693, 2.221, 5.104], [-1.923, -1.11, 5.104], [-3.846, 2.221, 5.104], [-5.77, 5.552, 5.104], [-3.857, 2.2, 7.456], [-1.934, 5.584, 7.455], [-7.688, -4.458, 7.462], [-7.699, 2.234, 7.462], [-5.754, 5.539, 7.465], [-1.945, -1.122, 7.466], [-5.784, -1.121, 7.479], [-1.93, 3.349, 8.142], [-5.754, -3.357, 8.24], [-5.762, 3.319, 8.257], [-7.701, 0.028, 8.26], [-1.95, 9.969, 8.249], [-3.863, -0.018, 8.277], [-3.858, 6.667, 8.287], [-1.908, 3.421, 10.458], [-5.737, -3.384, 10.6], [-5.716, 3.303, 10.622], [-7.729, 0.072, 10.629], [-0.078, -0.034, 10.618], [-3.876, -0.022, 10.654], [-3.898, 6.645, 10.66], [-7.667, -2.208, 11.28], [-1.948, 1.271, 11.307], [-7.723, 4.315, 11.391], [-3.76, 4.423, 11.487], [-5.774, 1.111, 11.57], [-3.876, -2.258, 11.6], [-2.025, 7.768, 11.612], [-7.535, -4.299, 13.264], [-5.811, 4.938, 13.422], [-2.475, -0.263, 13.516], [-8.023, -0.588, 13.574], [-5.45, 1.315, 14.093], [-3.343, 6.866, 14.143], [-2.916, 3.497, 14.403], [-8.557, 2.526, 14.407], [-4.859, -2.016, 14.648], [-0.96, 1.29, 16.157], [-5.754, -4.763, 16.166], [-7.689, -2.585, 16.18], [-5.74, 3.037, 16.169], [-3.83, 0.755, 16.217], [-6.695, 0.254, 16.262], [-4.776, 5.754, 16.28], [-1.886, -1.478, 16.288], [-1.865, 6.312, 16.292], [-8.619, 2.454, 17.909], [-4.782, -2.008, 17.97], [-2.85, 3.526, 17.898], [-6.085, 4.68, 18.462], [-2.182, 0.218, 18.461], [-7.982, -0.92, 18.465], [-3.49, 6.866, 19.041], [-7.348, -4.228, 19.052], [-5.413, 1.338, 19.032], [-4.485, 4.095, 20.722], [-0.612, -0.314, 20.735], [-6.379, -1.449, 20.754], [-4.476, -3.684, 20.745], [-2.533, 1.892, 20.747], [-8.282, 0.755, 20.723], [-7.352, 3.544, 20.744], [-3.487, -0.858, 20.734], [-1.563, 4.642, 20.735], [-3.498, 6.879, 22.3], [-7.342, -4.226, 22.506], [-5.419, 1.327, 22.457], [-8.629, 2.416, 22.973], [-4.759, -1.988, 22.977], [-2.877, 3.556, 22.972], [-6.084, 4.634, 23.613], [-2.22, 0.246, 23.625], [-7.952, -0.902, 23.604]]}, "structure_relaxed_in_r2scan": {"lattice_angstrom": [[-1.923, 9.993, 0.0], [-7.693, -6.662, 0.0], [-3.506, 0.249, 41.294]], "species": ["Al", "Al", "Al", "Al", "Al", "Al", "Al", "Al", "Al", "Ca", "Ca", "Al", "Ca", "Al", "Ca", "Ca", "Ca", "Si", "Si", "Si", "Si", "Si", "Si", "Si", "Si", "Si", "Si", "Si", "Si", "Si", "Si", "Si", "Si", "Si", "Si", "Si", "Si", "Si", "Si", "Si", "Si", "Si", "Si", "Si", "Si", "Si", "Si", "Si", "Si", "Si", "Si", "Si", "Si", "Si", "Si", "Si", "Si", "Si", "Si", "Si", "Si", "Si", "Si", "Si", "Si", "Si", "Si", "Si", "Si", "Si", "Si", "Si", "Si", "Si", "Si", "Si", "Si", "Si", "Si", "Si", "Si", "Si", "Si", "Si", "Si", "Si", "Si", "Si", "Si", "Si", "Si", "Si", "Si", "Si", "Si", "Si", "Si", "Si", "Si", "Si", "Si", "Si", "Si", "Si", "Si", "Si", "Si", "Si", "Si", "Si", "Si", "Si", "Si", "Si", "Si", "Si", "Si", "Si", "Si", "Si", "Si", "Si", "Si", "Si", "Si", "Si", "Si", "Si", "Si", "Ca", "Ca", "Ca", "Ca", "Al", "Al", "Ca", "Ca", "Ca", "Al", "Al", "Al", "Al", "Al", "Al", "Al", "Al", "Al", "Ca", "Ca", "Ca", "Al", "Al", "Al", "Ca", "Ca", "Ca", "Al", "Al", "Al", "Al", "Al", "Al", "Al", "Al", "Al", "Ca", "Ca", "Ca", "Al", "Al", "Al", "Ca", "Ca", "Ca"], "cartesian_positions_angstrom": [[-6.477, 1.017, -16.259], [-7.372, -1.614, -16.264], [-9.2, 0.458, -16.262], [-5.516, -3.786, -15.975], [-8.336, -4.359, -16.009], [-1.453, -0.646, -16.013], [-4.306, 6.62, -15.976], [-5.503, 3.716, -15.977], [-3.627, 1.529, -16.006], [-8.421, 3.909, -14.019], [-3.952, -1.349, -14.077], [-5.74, 5.526, -14.007], [-2.993, 4.021, -14.05], [-1.921, 1.05, -13.916], [-7.36, -2.51, -13.363], [-2.34, 7.613, -13.375], [-5.675, 1.526, -13.36], [-5.774, 5.552, -11.475], [-7.76, 2.231, -11.466], [-5.714, -1.059, -11.468], [-2.011, -1.045, -11.43], [-1.898, 5.475, -11.472], [-7.685, -4.539, -11.408], [-3.75, 2.276, -11.417], [-3.842, 6.655, -10.644], [-5.758, -3.324, -10.623], [-7.687, -0.006, -10.651], [-5.773, 3.333, -10.63], [-1.962, 9.948, -10.553], [-3.861, 0.067, -10.552], [-1.854, 3.315, -10.545], [-3.837, 6.66, -8.274], [-5.764, -3.321, -8.261], [-7.69, 0.0, -8.278], [-5.774, 3.331, -8.266], [-1.924, 9.98, -8.212], [-3.855, 0.011, -8.212], [-1.906, 3.337, -8.207], [-3.836, -2.224, -7.467], [-3.849, 4.442, -7.468], [-1.917, 7.756, -7.461], [-7.689, 4.448, -7.467], [-7.676, -2.209, -7.458], [-5.782, 1.118, -7.46], [-1.92, 1.11, -7.449], [-7.693, -2.221, -5.104], [-1.923, 7.773, -5.104], [-5.77, 1.11, -5.104], [-7.693, 4.442, -5.104], [-1.923, 1.11, -5.104], [-3.846, 4.442, -5.104], [-3.846, -2.221, -5.104], [-5.77, -1.11, -4.318], [-7.693, 2.221, -4.318], [-3.846, 2.221, -4.318], [-5.77, 5.552, -4.318], [-7.693, -4.442, -4.318], [-1.923, 5.552, -4.318], [-1.923, -1.11, -4.318], [-5.77, -1.11, -1.963], [-7.693, 2.221, -1.963], [-3.846, 2.221, -1.963], [-5.77, 5.552, -1.963], [-7.693, -4.442, -1.963], [-1.923, 5.552, -1.963], [-1.923, -1.11, -1.963], [-3.846, 0.0, -1.178], [-5.77, 3.331, -1.178], [-1.923, 3.331, -1.178], [-3.846, 6.662, -1.178], [-5.77, -3.331, -1.178], [-7.693, 0.0, -1.178], [-1.923, 9.993, -1.178], [-3.846, 0.0, 1.178], [-5.77, 3.331, 1.178], [-1.923, 3.331, 1.178], [-3.846, 6.662, 1.178], [-5.77, -3.331, 1.178], [-7.693, 0.0, 1.178], [-1.923, 9.993, 1.178], [-1.923, 1.11, 1.963], [-3.846, 4.442, 1.963], [-7.693, -2.221, 1.963], [-1.923, 7.773, 1.963], [-3.846, -2.221, 1.963], [-5.77, 1.11, 1.963], [-7.693, 4.442, 1.963], [-1.923, 1.11, 4.318], [-3.846, 4.442, 4.318], [-7.693, -2.221, 4.318], [-1.923, 7.773, 4.318], [-3.846, -2.221, 4.318], [-5.77, 1.11, 4.318], [-7.693, 4.442, 4.318], [-7.693, -4.442, 5.104], [-1.923, 5.552, 5.104], [-5.77, -1.11, 5.104], [-7.693, 2.221, 5.104], [-1.923, -1.11, 5.104], [-3.846, 2.221, 5.104], [-5.77, 5.552, 5.104], [-3.859, 2.207, 7.457], [-1.938, 5.584, 7.455], [-7.689, -4.45, 7.46], [-7.691, 2.231, 7.458], [-5.755, 5.547, 7.464], [-1.939, -1.123, 7.463], [-5.773, -1.116, 7.477], [-1.932, 3.35, 8.154], [-5.755, -3.349, 8.24], [-5.765, 3.329, 8.261], [-7.697, 0.019, 8.25], [-1.939, 9.973, 8.231], [-3.85, -0.012, 8.277], [-3.856, 6.669, 8.297], [-1.917, 3.418, 10.469], [-5.735, -3.374, 10.593], [-5.719, 3.311, 10.625], [-7.712, 0.072, 10.613], [-0.058, -0.033, 10.585], [-3.861, -0.017, 10.65], [-3.876, 6.659, 10.676], [-7.667, -2.213, 11.273], [-1.917, 1.261, 11.3], [-7.729, 4.331, 11.377], [-3.763, 4.433, 11.489], [-5.757, 1.115, 11.54], [-3.876, -2.256, 11.587], [-1.99, 7.789, 11.593], [-7.531, -4.294, 13.278], [-5.833, 4.895, 13.421], [-2.495, -0.26, 13.502], [-8.003, -0.572, 13.552], [-5.458, 1.337, 14.088], [-3.366, 6.859, 14.214], [-2.93, 3.512, 14.425], [-8.594, 2.516, 14.446], [-4.847, -2.013, 14.692], [-0.969, 1.305, 16.154], [-5.767, -4.763, 16.172], [-7.69, -2.58, 16.192], [-5.735, 3.033, 16.177], [-3.833, 0.755, 16.212], [-6.702, 0.266, 16.26], [-4.793, 5.731, 16.281], [-1.926, -1.458, 16.288], [-1.84, 6.294, 16.285], [-8.631, 2.454, 17.893], [-4.79, -2.011, 17.97], [-2.832, 3.522, 17.889], [-6.092, 4.684, 18.463], [-2.172, 0.203, 18.465], [-7.989, -0.928, 18.465], [-3.5, 6.864, 19.013], [-7.35, -4.23, 19.064], [-5.416, 1.332, 19.028], [-4.482, 4.088, 20.706], [-0.611, -0.328, 20.734], [-6.36, -1.449, 20.77], [-4.483, -3.701, 20.747], [-2.53, 1.889, 20.763], [-8.282, 0.766, 20.7], [-7.343, 3.53, 20.739], [-3.487, -0.848, 20.726], [-1.563, 4.628, 20.734], [-3.49, 6.876, 22.279], [-7.33, -4.23, 22.496], [-5.417, 1.322, 22.47], [-8.64, 2.398, 22.971], [-4.757, -1.997, 22.976], [-2.872, 3.553, 22.97], [-6.077, 4.628, 23.618], [-2.209, 0.24, 23.626], [-7.971, -0.907, 23.606]]}}, {"contact_face": "(111)", "contact_strains_percent": [4.1, 4.1], "area_angstrom2": 89.7, "formula": "Al38Ca24Si113", "electron_barrier_eV": 0.45, "hole_barrier_eV": 0.67, "interface_energy_J_per_m2": 0.46, "rough_electron_barriers_at_the_semiconductors_upper_and_lower_faces_from_the_field_in_its_middle_eV": [0.54, 0.36], "k_mesh": [4, 4, 1], "largest_force_eV_per_angstrom": 0.042, "relaxation_settled": true, "thickest_mixed_layer_angstrom": 0.8, "contact_atoms": 62, "contact_atoms_over_3.6_angstrom_from_the_semiconductors": 42, "structure_from_the_learned_potential": {"lattice_angstrom": [[-1.923, 9.993, 0.0], [-7.693, -6.662, 0.0], [-2.73, 2.185, 41.197]], "species": ["Al", "Al", "Al", "Al", "Al", "Al", "Al", "Al", "Al", "Ca", "Ca", "Ca", "Si", "Al", "Al", "Al", "Ca", "Ca", "Si", "Si", "Si", "Si", "Si", "Si", "Si", "Si", "Si", "Si", "Si", "Si", "Si", "Si", "Si", "Si", "Si", "Si", "Si", "Si", "Si", "Si", "Si", "Si", "Si", "Si", "Si", "Si", "Si", "Si", "Si", "Si", "Si", "Si", "Si", "Si", "Si", "Si", "Si", "Si", "Si", "Si", "Si", "Si", "Si", "Si", "Si", "Si", "Si", "Si", "Si", "Si", "Si", "Si", "Si", "Si", "Si", "Si", "Si", "Si", "Si", "Si", "Si", "Si", "Si", "Si", "Si", "Si", "Si", "Si", "Si", "Si", "Si", "Si", "Si", "Si", "Si", "Si", "Si", "Si", "Si", "Si", "Si", "Si", "Si", "Si", "Si", "Si", "Si", "Si", "Si", "Si", "Si", "Si", "Si", "Si", "Si", "Si", "Si", "Si", "Si", "Si", "Si", "Si", "Si", "Si", "Si", "Si", "Si", "Si", "Si", "Si", "Ca", "Ca", "Ca", "Ca", "Al", "Al", "Ca", "Ca", "Ca", "Al", "Al", "Al", "Al", "Al", "Al", "Al", "Al", "Al", "Ca", "Ca", "Ca", "Al", "Al", "Al", "Ca", "Ca", "Ca", "Al", "Al", "Al", "Al", "Al", "Al", "Al", "Al", "Al", "Ca", "Ca", "Ca", "Al", "Al", "Al", "Ca", "Ca", "Ca"], "cartesian_positions_angstrom": [[-1.602, 1.644, -15.979], [-8.288, -2.223, -15.98], [-3.518, 3.919, -15.985], [-5.432, -1.685, -15.96], [-2.565, -1.102, -15.956], [-5.411, 6.118, -15.958], [-7.336, 0.488, -15.891], [-6.338, 3.381, -15.896], [-9.349, 2.801, -15.89], [-4.69, 1.185, -14.115], [-2.369, 6.82, -14.112], [-6.346, -4.67, -14.108], [-7.675, 2.227, -13.989], [-6.944, -1.329, -13.79], [-1.511, 0.041, -13.785], [-4.963, 4.628, -13.787], [-1.909, 3.334, -13.407], [-3.83, -2.221, -13.254], [-7.683, 2.222, -11.534], [-1.888, 5.52, -11.448], [-7.725, -4.45, -11.447], [-3.822, 2.262, -11.448], [-5.86, -1.075, -11.448], [-1.83, -1.04, -11.446], [-5.741, 5.446, -11.449], [-3.818, 6.656, -10.668], [-5.775, -3.344, -10.669], [-3.841, 0.021, -10.669], [-9.55, 3.361, -10.583], [-7.738, 0.033, -10.588], [-5.761, 3.268, -10.586], [-1.913, 3.332, -10.491], [-3.851, 6.68, -8.282], [-5.745, -3.33, -8.283], [-3.851, -0.013, -8.283], [-9.593, 3.322, -8.233], [-7.687, 0.022, -8.236], [-5.781, 3.323, -8.234], [-1.916, 3.332, -8.175], [-3.841, -2.219, -7.468], [-7.666, -2.211, -7.468], [-1.923, 1.09, -7.468], [-3.858, 4.458, -7.468], [-7.687, 4.452, -7.456], [-1.926, 7.769, -7.456], [-5.756, 1.108, -7.457], [-7.693, -2.221, -5.104], [-1.923, 7.773, -5.104], [-5.77, 1.11, -5.104], [-7.693, 4.442, -5.104], [-1.923, 1.11, -5.104], [-3.846, 4.442, -5.104], [-3.846, -2.221, -5.104], [-5.77, -1.11, -4.318], [-7.693, 2.221, -4.318], [-3.846, 2.221, -4.318], [-5.77, 5.552, -4.318], [-7.693, -4.442, -4.318], [-1.923, 5.552, -4.318], [-1.923, -1.11, -4.318], [-5.77, -1.11, -1.963], [-7.693, 2.221, -1.963], [-3.846, 2.221, -1.963], [-5.77, 5.552, -1.963], [-7.693, -4.442, -1.963], [-1.923, 5.552, -1.963], [-1.923, -1.11, -1.963], [-3.846, 0.0, -1.178], [-5.77, 3.331, -1.178], [-1.923, 3.331, -1.178], [-3.846, 6.662, -1.178], [-5.77, -3.331, -1.178], [-7.693, 0.0, -1.178], [-1.923, 9.993, -1.178], [-3.846, 0.0, 1.178], [-5.77, 3.331, 1.178], [-1.923, 3.331, 1.178], [-3.846, 6.662, 1.178], [-5.77, -3.331, 1.178], [-7.693, 0.0, 1.178], [-1.923, 9.993, 1.178], [-1.923, 1.11, 1.963], [-3.846, 4.442, 1.963], [-7.693, -2.221, 1.963], [-1.923, 7.773, 1.963], [-3.846, -2.221, 1.963], [-5.77, 1.11, 1.963], [-7.693, 4.442, 1.963], [-1.923, 1.11, 4.318], [-3.846, 4.442, 4.318], [-7.693, -2.221, 4.318], [-1.923, 7.773, 4.318], [-3.846, -2.221, 4.318], [-5.77, 1.11, 4.318], [-7.693, 4.442, 4.318], [-7.693, -4.442, 5.104], [-1.923, 5.552, 5.104], [-5.77, -1.11, 5.104], [-7.693, 2.221, 5.104], [-1.923, -1.11, 5.104], [-3.846, 2.221, 5.104], [-5.77, 5.552, 5.104], [-7.729, -4.469, 7.457], [-5.783, -1.073, 7.457], [-5.744, 5.536, 7.46], [-3.852, 2.217, 7.466], [-7.714, 2.232, 7.467], [-1.913, 5.556, 7.47], [-1.932, -1.128, 7.47], [-5.781, -3.33, 8.09], [-1.939, 3.336, 8.262], [-5.78, 3.311, 8.262], [-3.84, -0.0, 8.268], [-3.827, 6.649, 8.28], [-7.703, 0.031, 8.283], [-1.951, 9.972, 8.29], [-5.8, -3.315, 10.383], [-1.948, 3.341, 10.629], [-5.793, 3.31, 10.628], [-3.832, -0.014, 10.639], [-3.838, 6.613, 10.655], [-7.677, 0.049, 10.662], [-0.059, 0.004, 10.669], [-7.754, 4.534, 11.314], [-3.91, -2.337, 11.347], [-7.623, -2.197, 11.352], [-3.912, 4.398, 11.56], [-1.94, 7.768, 11.567], [-5.718, 1.083, 11.594], [-1.939, 1.163, 11.598], [-5.857, -3.364, 13.452], [-7.103, 2.95, 13.515], [-1.712, 4.38, 13.552], [-3.149, -0.809, 13.555], [-2.065, 7.729, 14.128], [-4.018, 2.209, 14.135], [-4.632, 5.54, 14.479], [-6.564, -0.077, 14.514], [-0.753, 1.08, 14.575], [-7.497, 4.932, 16.218], [-4.614, -2.223, 16.22], [-7.532, -2.817, 16.225], [-1.76, 6.07, 16.251], [-8.479, 2.158, 16.257], [-3.659, 8.31, 16.258], [-5.601, 2.736, 16.295], [-2.726, 3.296, 16.319], [-3.665, 0.547, 16.319], [-4.639, 5.53, 17.941], [-6.557, -0.046, 17.959], [-0.776, 1.076, 17.982], [-1.41, 4.389, 18.498], [-3.375, -1.146, 18.499], [-7.19, 3.321, 18.495], [-5.913, -3.367, 19.061], [-2.066, 7.737, 19.06], [-3.994, 2.187, 19.103], [-3.024, 4.968, 20.756], [-4.958, -0.591, 20.766], [-8.8, 3.85, 20.783], [-7.85, -1.146, 20.76], [-2.07, -0.04, 20.788], [-5.919, 4.406, 20.756], [-1.107, 2.74, 20.789], [-4.955, 7.192, 20.754], [-6.882, 1.637, 20.764], [-5.925, -3.367, 22.447], [-2.064, 7.748, 22.447], [-3.983, 2.177, 22.46], [-4.635, 5.52, 22.978], [-6.555, -0.033, 23.031], [-0.785, 1.08, 23.071], [-1.438, 4.411, 23.588], [-3.344, -1.155, 23.589], [-7.189, 3.304, 23.586]]}, "structure_relaxed_in_r2scan": {"lattice_angstrom": [[-1.923, 9.993, 0.0], [-7.693, -6.662, 0.0], [-2.733, 2.193, 41.197]], "species": ["Al", "Al", "Al", "Al", "Al", "Al", "Al", "Al", "Al", "Ca", "Ca", "Ca", "Si", "Al", "Al", "Al", "Ca", "Ca", "Si", "Si", "Si", "Si", "Si", "Si", "Si", "Si", "Si", "Si", "Si", "Si", "Si", "Si", "Si", "Si", "Si", "Si", "Si", "Si", "Si", "Si", "Si", "Si", "Si", "Si", "Si", "Si", "Si", "Si", "Si", "Si", "Si", "Si", "Si", "Si", "Si", "Si", "Si", "Si", "Si", "Si", "Si", "Si", "Si", "Si", "Si", "Si", "Si", "Si", "Si", "Si", "Si", "Si", "Si", "Si", "Si", "Si", "Si", "Si", "Si", "Si", "Si", "Si", "Si", "Si", "Si", "Si", "Si", "Si", "Si", "Si", "Si", "Si", "Si", "Si", "Si", "Si", "Si", "Si", "Si", "Si", "Si", "Si", "Si", "Si", "Si", "Si", "Si", "Si", "Si", "Si", "Si", "Si", "Si", "Si", "Si", "Si", "Si", "Si", "Si", "Si", "Si", "Si", "Si", "Si", "Si", "Si", "Si", "Si", "Si", "Si", "Ca", "Ca", "Ca", "Ca", "Al", "Al", "Ca", "Ca", "Ca", "Al", "Al", "Al", "Al", "Al", "Al", "Al", "Al", "Al", "Ca", "Ca", "Ca", "Al", "Al", "Al", "Ca", "Ca", "Ca", "Al", "Al", "Al", "Al", "Al", "Al", "Al", "Al", "Al", "Ca", "Ca", "Ca", "Al", "Al", "Al", "Ca", "Ca", "Ca"], "cartesian_positions_angstrom": [[-1.604, 1.68, -15.983], [-8.31, -2.238, -15.99], [-3.5, 3.887, -15.998], [-5.421, -1.661, -15.953], [-2.585, -1.122, -15.939], [-5.422, 6.139, -15.954], [-7.329, 0.436, -15.9], [-6.32, 3.414, -15.885], [-9.387, 2.789, -15.874], [-4.651, 1.184, -14.148], [-2.383, 6.802, -14.127], [-6.372, -4.659, -14.122], [-7.658, 2.192, -14.017], [-6.96, -1.315, -13.782], [-1.513, 0.032, -13.794], [-4.961, 4.643, -13.801], [-1.912, 3.335, -13.397], [-3.836, -2.217, -13.209], [-7.682, 2.223, -11.532], [-1.91, 5.531, -11.435], [-7.713, -4.437, -11.431], [-3.827, 2.239, -11.44], [-5.859, -1.072, -11.431], [-1.837, -1.046, -11.434], [-5.753, 5.452, -11.44], [-3.828, 6.656, -10.648], [-5.777, -3.342, -10.644], [-3.843, 0.017, -10.646], [-9.551, 3.366, -10.593], [-7.747, 0.033, -10.592], [-5.759, 3.265, -10.593], [-1.92, 3.331, -10.504], [-3.857, 6.68, -8.272], [-5.746, -3.328, -8.269], [-3.852, -0.017, -8.271], [-9.593, 3.322, -8.238], [-7.691, 0.024, -8.238], [-5.784, 3.322, -8.239], [-1.92, 3.332, -8.185], [-3.843, -2.219, -7.457], [-7.671, -2.212, -7.47], [-1.922, 1.091, -7.47], [-3.859, 4.454, -7.469], [-7.688, 4.45, -7.456], [-1.928, 7.77, -7.457], [-5.76, 1.107, -7.457], [-7.693, -2.221, -5.104], [-1.923, 7.773, -5.104], [-5.77, 1.11, -5.104], [-7.693, 4.442, -5.104], [-1.923, 1.11, -5.104], [-3.846, 4.442, -5.104], [-3.846, -2.221, -5.104], [-5.77, -1.11, -4.318], [-7.693, 2.221, -4.318], [-3.846, 2.221, -4.318], [-5.77, 5.552, -4.318], [-7.693, -4.442, -4.318], [-1.923, 5.552, -4.318], [-1.923, -1.11, -4.318], [-5.77, -1.11, -1.963], [-7.693, 2.221, -1.963], [-3.846, 2.221, -1.963], [-5.77, 5.552, -1.963], [-7.693, -4.442, -1.963], [-1.923, 5.552, -1.963], [-1.923, -1.11, -1.963], [-3.846, 0.0, -1.178], [-5.77, 3.331, -1.178], [-1.923, 3.331, -1.178], [-3.846, 6.662, -1.178], [-5.77, -3.331, -1.178], [-7.693, 0.0, -1.178], [-1.923, 9.993, -1.178], [-3.846, 0.0, 1.178], [-5.77, 3.331, 1.178], [-1.923, 3.331, 1.178], [-3.846, 6.662, 1.178], [-5.77, -3.331, 1.178], [-7.693, 0.0, 1.178], [-1.923, 9.993, 1.178], [-1.923, 1.11, 1.963], [-3.846, 4.442, 1.963], [-7.693, -2.221, 1.963], [-1.923, 7.773, 1.963], [-3.846, -2.221, 1.963], [-5.77, 1.11, 1.963], [-7.693, 4.442, 1.963], [-1.923, 1.11, 4.318], [-3.846, 4.442, 4.318], [-7.693, -2.221, 4.318], [-1.923, 7.773, 4.318], [-3.846, -2.221, 4.318], [-5.77, 1.11, 4.318], [-7.693, 4.442, 4.318], [-7.693, -4.442, 5.104], [-1.923, 5.552, 5.104], [-5.77, -1.11, 5.104], [-7.693, 2.221, 5.104], [-1.923, -1.11, 5.104], [-3.846, 2.221, 5.104], [-5.77, 5.552, 5.104], [-7.729, -4.462, 7.457], [-5.776, -1.075, 7.457], [-5.747, 5.532, 7.461], [-3.851, 2.218, 7.468], [-7.707, 2.227, 7.464], [-1.918, 5.554, 7.465], [-1.93, -1.121, 7.465], [-5.779, -3.33, 8.097], [-1.94, 3.338, 8.269], [-5.778, 3.309, 8.27], [-3.836, 0.003, 8.273], [-3.831, 6.656, 8.265], [-7.703, 0.022, 8.266], [-1.944, 9.975, 8.274], [-5.794, -3.315, 10.392], [-1.953, 3.337, 10.635], [-5.777, 3.303, 10.637], [-3.829, 0.003, 10.641], [-3.84, 6.627, 10.633], [-7.681, 0.04, 10.637], [-0.045, 0.004, 10.647], [-7.742, 4.53, 11.303], [-3.902, -2.323, 11.331], [-7.625, -2.198, 11.34], [-3.908, 4.431, 11.544], [-1.934, 7.769, 11.532], [-5.738, 1.063, 11.57], [-1.908, 1.154, 11.577], [-5.846, -3.365, 13.451], [-7.094, 2.936, 13.487], [-1.714, 4.369, 13.529], [-3.138, -0.798, 13.535], [-2.054, 7.724, 14.11], [-4.025, 2.203, 14.257], [-4.607, 5.54, 14.518], [-6.553, -0.068, 14.549], [-0.737, 1.059, 14.616], [-7.497, 4.949, 16.215], [-4.594, -2.243, 16.212], [-7.513, -2.819, 16.224], [-1.755, 6.065, 16.245], [-8.468, 2.148, 16.248], [-3.65, 8.31, 16.25], [-5.653, 2.746, 16.301], [-2.684, 3.326, 16.328], [-3.627, 0.499, 16.322], [-4.656, 5.534, 17.939], [-6.551, -0.056, 17.947], [-0.77, 1.08, 18.001], [-1.386, 4.363, 18.501], [-3.38, -1.145, 18.509], [-7.195, 3.342, 18.5], [-5.909, -3.357, 19.085], [-2.06, 7.73, 19.053], [-3.99, 2.191, 19.074], [-3.025, 4.966, 20.746], [-4.951, -0.589, 20.781], [-8.788, 3.844, 20.807], [-7.858, -1.131, 20.772], [-2.091, -0.052, 20.788], [-5.922, 4.41, 20.758], [-1.121, 2.765, 20.809], [-4.939, 7.196, 20.756], [-6.896, 1.636, 20.754], [-5.936, -3.36, 22.442], [-2.079, 7.747, 22.442], [-3.997, 2.19, 22.442], [-4.651, 5.515, 22.953], [-6.546, -0.038, 23.008], [-0.799, 1.084, 23.064], [-1.451, 4.436, 23.58], [-3.358, -1.16, 23.58], [-7.182, 3.295, 23.573]]}}], "notes_on_the_results": {"notes": ["the chemical potentials given are in the middle of the range that the two crystals allow; the search could add or remove atoms at those, as if from a reservoir, and the interface energy includes what that gained; had the two crystals been their only source, with pure elements left over, the same cells would give about 0.7 J/m², or less if those elements reacted in turn"]}, "run_times": ["structure search with the learned potential PET-MAD, 3 runs (174 to 225 atoms): 908 to 1,421 s each on 16 vCPUs (AMD EPYC, Intel Xeon).", "r²SCAN relaxation in our DFT code, 3 runs (174 to 225 atoms): 122 to 234 s each on 16 vCPUs (AMD EPYC).", "r²SCAN single point in our DFT code (225 atoms): 224 s on 60 vCPUs (AMD EPYC).", "r²SCAN single point in our DFT code, 2 runs (174 to 175 atoms): 169 to 174 s each on 16 vCPUs (AMD EPYC)."]}